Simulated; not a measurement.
{"formula": "Ag2P3", "space_group": "C2/m", "property": "point defect", "of": {"defect": "O on P's site", "site": ["P", "4i", 0.32, 0, 0.0256]}, "method": {"name": "DD-RSH-CAM supercell at one k-point, with the atoms held where r²SCAN left them after a search in PBEsol, and corrected for its size", "program": "VASP 6.6.1, with our DFT code for the band gap and the permittivities, and pydefect 0.10.1 for the correction", "known_error": "Seventeen donors' levels were 0.19 eV from measured ones on average, but the six deeper than 0.1 eV were 0.4 off and the worst 1.7."}, "notes": ["Charges from +1 to −1 were calculated, in a supercell of 50 atoms whose images lie 9.8 Å apart. There, at one mean-value k-point, away from Γ, VASP relaxed twelve defect structures with PBEsol, and then, with r²SCAN, the best at each charge that the defect held. A relaxation stops, often at its first step in the second functional, once it is predicted to gain under 4 meV more in the first or 8 meV in the second, and that gain is counted. One that runs out of steps may have up to 50 meV left. The size correction (after Kumagai and Oba) uses a static permittivity of 13.4 to 17.9 by axis. Of two sites it is on the one that is lowest at a charge of +1, by 0.13 eV in PBEsol. Its other charges were started only there, and on another site its levels may differ.", "Only the nearest neighbours are listed, so longer bonds may be left out."], "caution": "Some of these results are doubtful; see the notes after them.", "values": {"host_band_gap_eV": 1.09, "stable_charges": null, "transition_levels": [{"charges": "+1/0", "above_valence_band_eV": null, "below_conduction_band_eV": null}, {"charges": "0/-1", "above_valence_band_eV": null, "below_conduction_band_eV": null}]}, "structure": {"cell": {"a": 5.984, "b": 14.839, "c": 4.681, "beta": 109.64}, "sites": [["Ag", "4e", 0.25, 0.25, 0], ["Ag", "4h", 0, 0.1007, 0.5], ["P", "4i", 0.32, 0, 0.0256], ["P", "8j", 0.1698, 0.3814, 0.6846]], "relaxed_in": "r²SCAN", "starting_structure": "a calculated one, made by putting other elements into a structure from the Materials Project or the Crystallography Open Database and relaxing it with the learned potential PET-OMat"}, "ground_state": {"method": "r²SCAN", "program": "our DFT code", "energy_above_hull_meV_per_atom": 14, "magnetic_order": "none"}, "notes_on_the_results": {"notes": ["VASP then ran DD-RSH-CAM on three of the defect's structures and on the perfect cell, with the atoms held. Those are the states that were stable in r²SCAN or might become so, and the hybrid hasn't tested any other charge. The valence-band top is the perfect cell's highest level, moved by r²SCAN's step from its k-point to the true top, and the gap of 1.1 eV is DD-RSH-CAM's by our DFT code. DD-RSH-CAM's share of exact exchange falls from 100% at short range to 8% at long range, which is the inverse of the crystal's electronic permittivity, and is half way between at 0.4 Å.", "The study in r²SCAN has these doubts. At a charge of 0 the search missed a lower structure, that of the next charge, so its energy and levels aren't settled. That charge may be the lowest in mid-gap, so the energy there isn't settled. The hybrid ran only on its structures, so a level beside a charge of 0 isn't settled here either.", "As the Fermi level rises through the gap, the defect's charge seems to go from +1 to 0, then −1. (+1/0) isn't settled, and came out 0.49 eV above the valence-band top and 0.59 eV below the conduction-band bottom. (0/−1) isn't settled, and came out 0.55 eV above the valence-band top and 0.54 eV below the conduction-band bottom.", "Counting from the valence-band top, the study from r²SCAN's energies, in HSE06's gap of 1.0 eV, has (+1/−1) at 0.57 eV. That puts (+1/−1) 0.45 eV below HSE06's conduction-band bottom. Not all of that study's levels are settled.", "At a charge of +1, it has 2 P at 1.69 Å, where P had 3 P at 2.21 to 2.25 Å (of which 1 P is now 3.16 Å away), and lies 0.6 Å off the site, and one P atom has moved 0.7 Å away from the defect's site. At a charge of 0, with one unpaired electron and 57% of the atoms' spin on one P, it has 2 P at 1.68 Å, where P had 3 P at 2.21 to 2.25 Å (of which 1 P is now 2.89 Å away), and lies 0.6 Å off the site. At a charge of −1, it has 2 P at 1.65 to 1.69 Å, where P had 3 P at 2.21 to 2.25 Å (of which 1 P is now 3.00 Å away), and lies 0.8 Å off the site.", "The remaining notes are on the crystal's structure and ground state.", "At its size, the gap in r²SCAN is typically 20 to 40% too narrow, by our tests, and can be under half the real one."]}, "run_times": {"this_property": ["Our DFT code, r²SCAN DFPT permittivity and Born charges with their ground state (10 atoms, 135 k-points, further k-points of its own for the field's response): 61 s on 16 vCPUs (Intel Xeon).", "Our DFT code, RPA@r²SCAN dielectric matrix at one q-point with its ground state (10 atoms, 3 k-points, 816 empty bands, 150 eV screening cutoff): 19 s on 16 vCPUs (Intel Xeon).", "Our DFT code, DD-RSH-CAM single point (10 atoms, 81 k-points): 68 s on 16 vCPUs (Intel Xeon).", "Our DFT code, DD-RSH-CAM's screened stand-in single point with band energies (10 atoms, 81 k-points, bands at 8 k-points): 2.4 min on 16 vCPUs (Intel Xeon).", "Our DFT code, r²SCAN single point (10 atoms, 48 k-points): 8 s on 4 vCPUs (Intel Xeon Platinum 8488C).", "Our DFT code, HSE06 single point with band energies (10 atoms, 81 k-points, bands at 8 k-points): 2.7 min on 16 vCPUs (Intel Xeon).", "Our DFT code, r²SCAN single point with band energies (10 atoms, 108 k-points, bands at 4 k-points): 3 s on one H100 GPU.", "Our DFT code, r²SCAN DFPT Γ-point phonons, permittivity and Born charges with their ground state (10 atoms, 135 k-points, further k-points of its own for the field's response): 67 s on 16 vCPUs (AMD EPYC).", "pydefect, finite-size charge corrections, 13 runs: 2 to 3 s each on 4 vCPUs (AMD EPYC), summing to 32 s.", "Its runs, timed or not, include those on the perfect crystal, and the semilocal search for the defect's structures."]}}